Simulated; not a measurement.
{"formula": "Na2SnTeO6", "space_group": "P2_1/c", "property": "large polarons", "method": {"name": "r²SCAN, by Fröhlich's model and Feynman's solution of it, from the band masses, the Born charges and the vibrations at Γ", "program": "dft", "known_error": "In our tests on six simple semiconductors and halides, the electrons' coupling lay within 20% of the value that follows from measurements in five (listed by Devreese, arXiv:cond-mat/0004497) and was half of it in CuCl (whose measured phonon we took from memory), and holes, edges of d or f bands and compounds of Pb, Bi or Po weren't tested."}, "notes": ["Spin–orbit coupling is left out. Where an edge is made of the levels of Sn or Te, other than s levels, it can change that carrier's mass severalfold, and the other values change with the mass.", "Masses are in electron masses, at the polar phonons' energy from each band edge, and α is the Fröhlich coupling. The model leaves out short-range forces, which can trap a carrier whatever its α.", "Here k is in the reciprocal vectors of the cell that is given.", "The remaining notes are on the crystal's structure and ground state.", "A real form can lie above another if it is made at high pressure or temperature. DFT can also misrank two forms, as r²SCAN puts rutile above anatase, and hcp Co above bcc.", "The gap of an oxide of Zn, Cd, In or tetravalent Sn in r²SCAN is often half the real one."], "structure": {"cell": {"a": 5.405, "b": 5.483, "c": 9.41, "beta": 125.07}, "sites": [["Na", "4e", 0.2406, 0.0409, 0.7498], ["Sn", "2a", 0, 0, 0], ["Te", "2d", 0.5, 0, 0.5], ["O", "4e", 0.1664, 0.1966, 0.4547], ["O", "4e", 0.2601, 0.7131, 0.4526], ["O", "4e", 0.3487, 0.0251, 0.2589]], "relaxed_in": "r²SCAN", "starting_structure": "a measured one from the Crystallography Open Database"}, "values": {"electron_frohlich_coupling": 1.82, "electron_polaron_binding_meV": 122, "electron_polaron_mass_m_e": 0.69, "hole_frohlich_coupling": 5.82, "hole_polaron_binding_meV": null, "hole_polaron_mass_m_e": null, "mean_longitudinal_polar_phonon_meV": 65}, "ground_state": {"method": "r²SCAN", "program": "dft", "energy_above_hull_meV_per_atom": 43, "magnetic_order": "none"}, "notes_on_the_results": {"notes": ["ε∞ is 3.86 and ε₀ is 12.1, and 1/ε∞ − 1/ε₀, as a mean over directions, is 0.176. The longitudinal polar modes that screen most lie between 34 and 101 meV.", "Electrons, at Γ: the conductivity mass is 0.49, and α uses ⟨√m⟩² = 0.49. Summed over the polar modes, α is 1.82, and with a mean phonon of 65 meV the length √(ħ/2mω) is 10.9 Å. The polaron is bound by 122 meV, and its mass is 0.69.", "Holes, at Γ: the conductivity mass is 4.7, and α uses ⟨√m⟩² = 5.0, over 2 bands. Summed over the polar modes, α is 5.82, and with a mean phonon of 65 meV the length √(ħ/2mω) is 3.4 Å. The polaron is bound by 422 meV, and its mass is 36. The bands' mixing, which is left out, would make the polaron heavier. By direction and band, the masses run from about 2.9 to 9.5 or more, so one mass stands for them only roughly. The polaron's binding and mass count as no value, since so strongly coupled a carrier may well trap itself and hop, which a large polaron's model doesn't describe. Another valley at the zone-boundary point k = (0.5, 0.5, −0.5), 0.10 eV further from the gap, is left out.", "The remaining notes are on the crystal's structure and ground state.", "The crystal lies 43 meV per atom above another structure of this formula, one from our own calculations in space group R3."]}, "run_times": {"this_property": ["r²SCAN DFPT Γ-point phonons, permittivity and Born charges with their ground state (20 atoms, 72 k-points, further k-points of its own for the field's response): 78 s on 16 vCPUs (Intel Xeon).", "r²SCAN single point with band energies (20 atoms, 36 k-points, bands at 105 k-points): 7 s on 16 vCPUs (Intel Xeon).", "r²SCAN single point with band energies, 3 runs (20 atoms, 36 k-points, bands at 20 k-points): 11 to 13 s each on 4 vCPUs (Intel Xeon), summing to 36 s.", "Together these used 25 vCPU-minutes."]}}